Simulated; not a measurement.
{"formula": "Nb2Be17", "space_group": "R-3m", "property": "surface energy and work function", "of": {"face": "(1 0 -1 1)", "terminations": ["half a plane of Be, with Be at 0.34 Å and 4 Be at 0.88 Å beneath it as cut", "half a plane of Be, with 2 Be at 0.73 Å beneath it as cut"]}, "method": {"name": "r²SCAN on a slab", "program": "dft", "known_error": "In our r²SCAN tests, work functions were 0.2 eV too low on average and up to 0.7 (37 faces of 16 crystals), and five elements' mean surface energies within 21% of measurement; compounds' are untested."}, "notes": ["The surface stress is rough: in our test on one face of a metal, it went from 0.8 to 1.9 N/m with the mesh and the thickness.", "The cut leaves half of one plane on each side, and a face that ends in a whole plane can have very different values.", "The cut breaks 63.6 Be–Be (2.11 to 2.41 Å) and 24.5 Nb–Be (2.59 to 2.82 Å) bonds per nm², for the two new faces together.", "The slab's two sides differ, so its energy and stress are their means, and any pair of numbers is in the order of the terminations.", "The slab is bare and stoichiometric. A learned potential (PET-OMat) chose its cut and starting positions, from which r²SCAN relaxed it, with its middle held. A reconstruction may have been missed, and no other thickness was tried."], "values": {"mean_surface_energy_J_per_m2": 2.7, "work_function_eV": [4.72, 4.7], "mean_tensile_surface_stress_averaged_over_directions_N_per_m": 1.8, "outer_atoms_move_out_from_slab_middle_A": [{"Be": -0.22}, {"Be": -0.21}]}, "structure": {"cell": {"a": 7.368, "c": 10.727}, "sites": [["Nb", "6c", 0, 0, 0.34], ["Be", "6c", 0, 0, 0.0989], ["Be", "9d", 0.5, 0, 0.5], ["Be", "18f", 0.2943, 0, 0], ["Be", "18h", 0.1641, 0.8359, 0.489]], "relaxed_in": "r²SCAN", "starting_structure": "a calculated one from the Materials Project", "slab": {"atoms": 76, "thickness_A": 11.0, "surface_cell": {"a": 5.56, "b": 11.11, "gamma": 83.0}}}, "ground_state": {"method": "r²SCAN", "program": "dft", "energy_above_hull_meV_per_atom": 0, "magnetic_order": "none"}, "notes_on_the_results": {"notes": ["Another cut of this face gives 2.69 J/m², as the mean of its two sides."]}, "run_times": {"this_property": ["The learned potential PET-OMat, first guess at the structure, which DFT may not use (19 atoms): 10 s on 4 vCPUs (AMD EPYC).", "The learned potential PET-OMat, screening and relaxations of candidate slabs, 4 runs: from 37 s (at most 112 atoms, 1 face) to 2.4 min (at most 112 atoms, 10 faces) on 16 vCPUs, summing to 5.7 min.", "r²SCAN relaxation in a fixed cell, 4 runs (cell with vacuum): from 18 s (57 atoms, 25 k-points, 5 steps) to 58 s (76 atoms, 28 k-points, 7 steps) on 16 vCPUs (AMD EPYC), summing to 2.4 min.", "r²SCAN single point, 8 runs: from 13 s (57 atoms, 64 k-points, cell with vacuum) to 64 s (76 atoms, 50 k-points, cell with vacuum) on 16 vCPUs (AMD EPYC), summing to 3.8 min.", "Together these used 3.2 vCPU-hours.", "These runs were for 4 cuts of its faces together."]}}